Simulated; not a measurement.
{"formula": "Ca2Zn3Ge", "space_group": "Pmc2_1", "property": "orbital make-up of the electronic states", "method": {"name": "r²SCAN, with Löwdin's projections of the states", "program": "our DFT code", "known_error": "In our tests on 61 crystals, our DFT code and VASP agreed within 0.05 eV on a centre and 1 point on a share nine times in ten, but another choice of orbitals often changes a share by 10 to 60% of itself, and typically moves a centre by 0.1 eV, or by 0.3 for an early metal's d and 0.7 for a metal's p."}, "notes": ["Our DFT code projects the states on free atoms' orbitals, made orthogonal by Löwdin's method, and our own script averages over energy, so counts and shares are approximate.", "A shell's centre is the mean energy of the middle 80% of its filled states, over all its element's atoms, and its marks are the means around their 10% and 90% points. Its count includes its share of the bonds, so a formally empty shell has one too.", "In our tests against measurement (in arXiv:1505.05245 and arXiv:2007.11150), r²SCAN put the d states of Zn and Cd 1.6 to 3.2 eV too high.", "Energies are from the Fermi level, and states are counted down to −17 eV. A shell may have gaps between its marks, so its centre is a mean and needn't be a level. Weight in a distant band can pull a mark far out, and the centre too.", "Densities of states are of both spins, and are converged to about 5%, except beside narrow peaks and in dips. Those at the Fermi level are averaged over about 0.1 eV, so beside a steep edge they take in its tail.", "The empty d shell of Ca is projected on for the shares, and not for the counts.", "The d shell of Ca is wide enough to take in part of the neighbours' states, so its weight at the Fermi level can be too high."], "caution": "Some of these results are doubtful; see the notes after them.", "values": {"filled_shells": {"Zn 3d": {"electrons_per_atom": 10.0, "centre_eV": -7.49, "lower_mark_eV": -7.8, "upper_mark_eV": -7.1}, "Ge 4s": {"electrons_per_atom": 1.7, "centre_eV": -8.56, "lower_mark_eV": -9.8, "upper_mark_eV": -4.0}, "Ge 4p": {"electrons_per_atom": 4.3, "centre_eV": -2.46, "lower_mark_eV": -5.5, "upper_mark_eV": -0.8}}, "states_at_the_fermi_level_per_eV_per_atom": 0.32, "mean_states_per_eV_per_atom_in_ranges_from_the_fermi_level": {"−1.5 to 0 eV": 0.4, "−0.3 to 0 eV": 0.31, "0 to 0.3 eV": 0.37, "0 to 1.5 eV": 0.41}, "shares_at_the_fermi_level_percent": {"Ca 3d": 42, "Ge 4p": 11, "Zn 3d": 1, "Ge 4s": 1, "the rest": 45}, "states_at_the_fermi_level_per_eV_per_atom_of_its_element": {"Ca 3d": 0.4, "Zn 3d": 0.006, "Ge 4s": 0.017, "Ge 4p": 0.22}}, "structure": {"cell": {"a": 4.383, "b": 7.754, "c": 7.221}, "sites": [["Ca", "2a", 0, 0.0451, 0], ["Ca", "2b", 0.5, 0.4561, 0.0031], ["Zn", "2a", 0, 0.336, 0.3073], ["Zn", "2a", 0, 0.343, 0.7063], ["Zn", "2b", 0.5, 0.1728, 0.683], ["Ge", "2b", 0.5, 0.1573, 0.3023]], "relaxed_in": "r²SCAN", "starting_structure": "a calculated one, made by putting other elements into a structure from the Materials Project or the Crystallography Open Database and relaxing it with the learned potential PET-OMat"}, "ground_state": {"method": "r²SCAN", "program": "our DFT code", "energy_above_hull_meV_per_atom": 15, "magnetic_order": "none"}, "notes_on_the_results": {"notes": ["Within 1.5 eV of the Fermi level the density of states, per eV and atom and averaged over about 0.1 eV, is highest (0.63) at −1.30 eV. It stays above half of that from −2.38 to −0.63 eV, which reaches beyond those 1.5 eV. Within 1.5 eV of the Fermi level it is lowest (0.29) at +0.85 eV.", "The rest of the states lies in shells that aren't named, such as most elements' outer s, or in no orbital, as between the atoms. At the Fermi level it is so large that the named shells are a poor description. Most metals' empty p shells aren't projected on, so their neighbours' counts and shares take in part of that weight."]}, "run_times": {"this_property": ["Our DFT code, r²SCAN single point with density of states, 2 runs (12 atoms, 200 k-points, 1,215-point k-mesh for the density of states): 53 to 57 s each on 16 vCPUs (AMD EPYC).", "Of these, the runs added for the analysis of the shells (methods run: r²SCAN) used 15 vCPU-minutes.", "Of these, the runs added for the analysis of the Fermi level (methods run: r²SCAN) used 14 vCPU-minutes.", "A calculation may also rest on runs that weren't added for it."]}}